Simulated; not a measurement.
{"formula": "MgPdCuSi", "space_group": "F-43m", "property": "plasma frequency and Fermi velocity", "method": {"name": "r²SCAN", "program": "The DFT code and BoltzTraP2 26.3.1", "known_error": "In our tests on 28 metals, its plasma frequencies missed the measured ones by 13% in the median and were mostly too high, most of all in the magnets Fe and FeSn, at 1.7 and 2.6 times the measured."}, "notes": ["BoltzTraP2 interpolated the bands from 120 irreducible k-points. The sums over the Fermi surface are at 300 K, without spin–orbit coupling. The plasma frequency is Drude's, unscreened. All electrons are taken to have one mean free path λ, which isn't calculated. Correlations that make electrons heavier are left out."], "structure": {"cell": {"a": 6.046}, "sites": [["Mg", "4a", 0, 0, 0], ["Pd", "4c", 0.25, 0.25, 0.25], ["Cu", "4d", 0.75, 0.75, 0.75], ["Si", "4b", 0.5, 0.5, 0.5]], "relaxed_in": "r²SCAN", "starting_structure": "a calculated one from the Open Quantum Materials Database"}, "values": {"plasma_frequency_eV": 7.12, "rms_fermi_velocity_1e5_m_per_s": 10.4, "resistivity_times_mean_free_path_1e-16_ohm_m2": 10.2}, "ground_state": {"method": "r²SCAN", "program": "dft", "energy_above_hull_meV_per_atom": 117, "magnetic_order": "none"}, "notes_on_the_results": {"notes": ["On their own k-mesh, these sums have 0.25 states per eV and atom at the Fermi level."]}, "run_times": {"this_property": ["r²SCAN single point with band energies, 3 runs (4 atoms, 9×9×9 k-mesh): from 6 s (bands at 56 k-points) to 13 s (bands at 320 k-points) on 4 vCPUs (AMD EPYC), summing to 26 s.", "BoltzTraP2, band interpolation and Boltzmann transport, 2 runs (4 atoms, 3 bands): 7 s (120 irreducible k-points) and 8 s (56 irreducible k-points) on 4 vCPUs (Intel Xeon).", "Together these used 2.7 vCPU-minutes."]}}